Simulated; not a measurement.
{"conductor": "Ir (fcc)", "boundary": "Σ13 (431)[-111] symmetric tilt boundary", "disorientation_deg": 27.8, "series": ["The resistance of grain boundaries in Ir (fcc): symmetric tilt about [-111]", "The resistance of the Σ13 (431)[-111] symmetric tilt boundary in cubic conductors"], "method": "Landauer transmission at zero bias between two semi-infinite perfect crystals, from plane-wave PAW DFT in our DFT code, in r²SCAN, PBEsol, LAK (the meta-GGA of Lebeda, Aschebrock and Kümmel) and PBEsol+SOC (with spin–orbit coupling), all on one structure. The junction's potential comes from a slab of 128 atoms, with about 15 Å or more of each crystal, k-points that span 38 Å or more, a Gaussian smearing of 0.1 eV and no search for lower electronic states. In r²SCAN, PBEsol and LAK the program then solved that slab again with Fermi–Dirac occupations at 300 K, on k-points that it chose for an error of 1% in the resistance (288 inequivalent ones in r²SCAN, where the table of runs counts the first run's). Each crystal's potential comes from a bulk run of its own. The plane waves fade out smoothly around 570 eV in r²SCAN, 330 eV in PBEsol, 570 eV in LAK and 330 eV in PBEsol+SOC. The conductance per area, G, is averaged over the electrons' energies at 300 K, with the atoms at rest, and is summed over 372 inequivalent k-points in r²SCAN, which the program refined. With G₁ and G₂ the perfect crystals' ballistic conductances, the specific resistance is 1/G − (1/G₁ + 1/G₂)/2, a formula that takes the arriving electrons' directions to be randomised. 1 fΩ m² is 10⁻¹⁵ Ω m². In PBEsol+SOC we left out the program's second self-consistent run, at 300 K and on refined k-points.", "structure_found_by": "The clean boundary is flat, ordered and at 0 K. 1,079 trials on interatomic potentials, ranked by the learned potential PET-MAD, proposed its forms. r²SCAN relaxed the best in a periodic bicrystal, whose boundaries are about 12 Å apart, and this is the lowest that ended soundly, or the simplest that ties with it. It was then set between two perfect crystals at r²SCAN's lattice, which were held at the offset of that bicrystal's grains, and r²SCAN relaxed the 18 Å between them again, in a slab with about 7 Å or more of each.", "tests": "On 15 ordered grain boundaries in 11 conductors, 25 Å of each crystal in the slab changed the resistance by at most 0.5%. Relaxing a region about 10 Å thicker around each of those boundaries changed its resistance by at most 2%. As a second code, SIESTA with TBtrans repeated 200 of our smaller ordered boundaries in PBEsol, on the same structures and by the same formula. Of those, 95 had a guest, and 183 were drawn at random. It gave no result on 2 more. Our DFT code's whole resistance differed from SIESTA's by a median 1.3%, and by at most 20%.", "lab_check": "This method missed its lab check. As a share of what measured polycrystals show for each boundary crossed, which is itself uncertain by up to twofold, the median resistance of clean coincidence boundaries was about 90% in Al, 20% in Cu and 20% in Ni. Against less certain measurements it was about 50% in Au and 80% in Mo. Aluminium's coherent twin resisted 9 times as much as in its one measurement, in each of two programs. Earlier studies by this method missed too, as real boundaries in bulk metals resisted more than the calculated ones.", "doubts": ["Some of these results are doubtful; see the notes after them."], "results": {"r²SCAN": {"specific_resistance_fOhm_m2": 0.644, "conductance_per_fOhm_m2": 0.8765, "perfect_crystal's_ballistic_conductance_per_fOhm_m2": 2.01, "percent_of_channels_reflected": 56.4, "program's_estimate_of_the_k_sum's_error_in_the_conductance_percent": 0.8}, "PBEsol": {"specific_resistance_fOhm_m2": 0.624, "conductance_per_fOhm_m2": 0.8953, "perfect_crystal's_ballistic_conductance_per_fOhm_m2": 2.03, "percent_of_channels_reflected": 55.8, "program's_estimate_of_the_k_sum's_error_in_the_conductance_percent": 0.8}, "LAK": {"specific_resistance_fOhm_m2": 0.681, "conductance_per_fOhm_m2": 0.8435, "perfect_crystal's_ballistic_conductance_per_fOhm_m2": 1.98, "percent_of_channels_reflected": 57.4, "program's_estimate_of_the_k_sum's_error_in_the_conductance_percent": 0.8}, "PBEsol+SOC": {"specific_resistance_fOhm_m2": 0.658, "conductance_per_fOhm_m2": 0.848, "perfect_crystal's_ballistic_conductance_per_fOhm_m2": 1.92, "percent_of_channels_reflected": 55.8, "program's_estimate_of_the_k_sum's_error_in_the_conductance_percent": 0.8}}, "range_across_methods_as_percent_of_their_mean": 8.8, "resistivity_that_one_such_boundary_across_a_line_every_10_nm_would_add_uOhm_cm": {"r²SCAN": 6.44, "PBEsol": 6.24, "LAK": 6.81, "PBEsol+SOC": 6.58}, "copper_calculated_likewise": {"boundary": "Σ13 (431)[-111] symmetric tilt boundary", "specific_resistance_fOhm_m2": {"r²SCAN": 0.142, "PBEsol": 0.141, "LAK": 0.147}, "this_boundary's_over_that": {"r²SCAN": 4.5, "PBEsol": 4.4, "LAK": 4.6}}, "the_boundary": {"about": "In r²SCAN, for the clean boundary in the periodic bicrystal. A bond joins atoms within 3.28 Å. An atom is disturbed if its neighbours lie, as a root mean square, over a tenth of the shortest bond from their places in either grain.", "lattice_constants_A": [3.845, 3.845, 3.845], "energy_J_m2": 1.851, "excess_volume_A3_per_A2": 0.34, "repeat's_area_A2": 37.7, "the_boundary's_plane_is": "no mirror or glide plane", "disturbed_atoms_per_nm2": 37.1, "net_bonds_missing_per_nm2": 23.9, "shortest_distances_A": {"bicrystal": {"Ir–Ir": 2.46}, "bulk": {"Ir–Ir": 2.72}}}, "its_electrons": {"method": "r²SCAN", "percent_reflected_at_0.15_eV_below_the_Fermi_level_at_it_and_0.15_eV_above": [57, 56, 56], "least_and_most_Bader_charge_e": {"between_the_crystals": {"Ir": [-0.03, 0.03]}, "in_the_lower_crystal": {"Ir": 0.0}}}, "structure": {"repeat_in_the_plane_A": [[6.6597, 0.0, 0.0], [2.2199, 5.6597, 0.0]], "lower_crystal": {"fills_the_heights_below_A": 3.22, "vectors_A": [[2.2199, 5.6597, 0.0], [-6.6597, 0.0, 0.0], [-2.2199, 1.5238, 0.377]], "atoms_A": [["Ir", 7.361, 2.169, 6.048]]}, "atoms_between_A": [["Ir", 7.36, 2.828, 3.404], ["Ir", 5.133, 4.346, 3.791], ["Ir", 0.695, 0.214, 4.159], ["Ir", 5.139, 1.733, 4.548], ["Ir", 2.912, 3.26, 4.925], ["Ir", 7.357, 4.785, 5.299], ["Ir", 2.918, 0.651, 5.662], ["Ir", 7.354, 2.167, 6.041], ["Ir", 5.14, 3.694, 6.425], ["Ir", 2.923, 5.233, 6.788], ["Ir", 5.13, 1.09, 7.181], ["Ir", 2.915, 2.607, 7.546], ["Ir", 7.356, 4.124, 7.945], ["Ir", 5.137, 5.646, 8.3], ["Ir", 0.69, 1.533, 8.681], ["Ir", 5.15, 3.057, 9.137], ["Ir", 2.931, 4.565, 9.422], ["Ir", 5.166, 0.412, 9.764], ["Ir", 2.901, 1.963, 10.168], ["Ir", 7.401, 3.481, 10.598], ["Ir", 5.146, 5.127, 10.952], ["Ir", 0.657, 0.814, 11.288], ["Ir", 4.9, 1.855, 11.832], ["Ir", 2.99, 3.941, 11.942], ["Ir", 6.033, 3.77, 12.914], ["Ir", 1.524, 2.182, 13.234], ["Ir", 3.678, 0.588, 13.547], ["Ir", 8.221, 4.775, 13.976], ["Ir", 3.769, 3.273, 14.336], ["Ir", 5.948, 1.719, 14.628], ["Ir", 1.52, 0.239, 15.055], ["Ir", 5.961, 4.383, 15.456], ["Ir", 1.505, 2.826, 15.831], ["Ir", 3.74, 1.312, 16.196], ["Ir", 8.178, 5.457, 16.572], ["Ir", 3.735, 3.921, 16.951], ["Ir", 5.953, 2.402, 17.33], ["Ir", 1.511, 0.883, 17.696], ["Ir", 5.956, 5.021, 18.084], ["Ir", 1.516, 3.494, 18.469], ["Ir", 3.735, 1.964, 18.844], ["Ir", 5.954, 0.439, 19.217], ["Ir", 3.736, 4.578, 19.587], ["Ir", 5.952, 3.055, 19.959], ["Ir", 1.514, 1.527, 20.33], ["Ir", 3.734, 0.012, 20.721], ["Ir", 8.171, 4.147, 21.104], ["Ir", 3.735, 2.62, 21.48]], "upper_crystal": {"fills_the_heights_above_A": 21.663, "vectors_A": [[-2.2199, -5.6597, 0.0], [6.6597, 0.0, 0.0], [2.2199, -1.5238, 0.377]], "atoms_A": [["Ir", 1.518, 3.49, 18.458]]}}, "notes_on_the_results": {"doubts": ["In the transmission's longer slab r²SCAN leaves a force of 0.14 eV/Å on a relaxed atom."]}, "run_times": ["r²SCAN relaxation between two leads, in our DFT code (86 atoms): 17 s on one H200.", "r²SCAN transmission in our DFT code (128 atoms): 2,722 s on one H200.", "PBEsol transmission in our DFT code (128 atoms): 528 s on one H200.", "LAK transmission in our DFT code (128 atoms): 2,811 s on one H200.", "transmission in our DFT code, with no result as it passed its time limit: 7,204 s on one H200.", "PBEsol+SOC transmission in our DFT code, in which at least one calculation stopped for want of memory (128 atoms): 1,297 s on 32 vCPUs (AMD EPYC).", "PBEsol+SOC transmission in our DFT code (128 atoms): 527 s on one H200."]}